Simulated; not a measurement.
{"formula": "Nd10OSe14", "space_group": "I4_1/acd", "property": "a calculation that gave no result", "of": "the gap and the moments in HISS, a hybrid with two range separations", "method": {"name": "a middle-range hybrid, starting from the crystal as relaxed in r²SCAN+rVV10", "program": "The DFT code for the ground state", "in_general": "HISS has exact exchange only at middle range (Lucero et al., 2012). Spin–orbit coupling and zero-point motion are left out. Allowing for those, in our tests it usually beat HSE06 in main-group semiconductors above 1.5 eV (tetrahedral ones mostly within 0.3), copper and silver halides, and wide-gap ionic crystals, though there it stays too narrow. Narrower gaps were too wide, and transition-metal oxides' by up to 3 eV. The DFT code gives the levels and the moments, and our own scripts find the band edges among them.", "caveats": ["Our PAW files hold the 4f electrons of Nd in the core, as those of a trivalent ion, so its 4f moments and levels are left out unless a method treats that shell by name."]}, "notes": ["Its times may leave out other runs that it had begun."], "structure": {"origin_choice": 2, "cell": {"a": 15.652, "c": 20.69}, "sites": [["Nd", "16f", 0.1336, 0.3836, 0.125], ["Nd", "32g", 0.0048, 0.1209, 0.8097], ["Nd", "32g", 0.1298, 0.0271, 0.0474], ["O", "8a", 0, 0.25, 0.375], ["Se", "16e", 0.3541, 0, 0.25], ["Se", "32g", 0.0225, 0.1185, 0.5024], ["Se", "32g", 0.0386, 0.0705, 0.1717], ["Se", "32g", 0.1566, 0.0713, 0.9071]], "relaxed_in": "r²SCAN+rVV10", "starting_structure": "a measured one from the Crystallography Open Database"}, "notes_on_the_results": {"notes": ["For this cell, the quick way to the hybrid's levels needs more memory than its run had here, and the other way might outlast the hours that it's given."]}, "run_times": {"this_calculation": ["The DFT code, check of an input that wasn't run, unfinished: 14 s on 32 vCPUs (AMD EPYC)."]}}